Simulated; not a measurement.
{"formula": "TaRhB2", "space_group": "Pnma", "property": "optical response and colour of a metal", "method": {"name": "r²SCAN", "program": "dft", "known_error": "In our tests on 21 metals, its reflectance near 633 nm missed the measured one by 4 percentage points in the median, but by 19 to 28 in copper, TiN and AuAl₂, and in an earlier test by 38 in VN."}, "notes": ["The spectrum is that of independent particles, without local fields or spin–orbit coupling. The free electrons' damping isn't calculated, but taken as 0.1 eV. The transitions between bands are smeared by 0.1 eV, and their lifetimes, which would smooth peaks and dips, are left out.", "A reflectance is a flat surface's at normal incidence, and the colour is that of its mirror reflection in daylight. They and ε are means over polarisations. The film is free-standing and has that mean ε, and the sunlight is AM1.5G. The sphere is far smaller than the wavelength, and a value for a range is a mean over photon energy.", "The lowest plasmon is taken as the first energy at which ε₁ rises through zero with an ε₂ under 2, or under 5 if that zero is sharp. The strongest peak of energy loss can lie far higher. Over 8 eV ε₁ often grazes zero, so the plasmon can be many eV wide, and another zero could have counted. Its energy hasn't been tested against measurement."], "structure": {"cell": {"a": 6.305, "b": 3.114, "c": 8.665}, "sites": [["Ta", "4c", 0.1258, 0.25, 0.1232], ["Rh", "4c", 0.4968, 0.25, 0.8727], ["B", "4c", 0.1597, 0.25, 0.8414], ["B", "4c", 0.2532, 0.25, 0.4272]], "relaxed_in": "r²SCAN", "starting_structure": "a calculated one from the Alexandria database"}, "values": {"unscreened_plasma_energy_of_free_electrons_eV": 3.27, "least_unscreened_plasma_energy_over_polarisations_eV": 2.44, "polarisation_of_plasmon_and_onset": "along b", "lowest_plasmon_eV": 22.82, "interband_onset_eV": null, "reflectance_percent": {"450 nm": 51, "550 nm": 57, "633 nm": 59, "650 nm": 58}, "permittivity_at_633_nm": {"ε1": 0.98, "ε2": 29}, "interband_ε2": {"0.5 eV": 62, "0.75 eV": 57, "1 eV": 47, "1.25 eV": 32, "1.5 eV": 26, "2 eV": 28, "3 eV": 15, "5 eV": 11}, "colour_CIELAB": {"L*": 80, "a*": 1, "b*": 6, "C*": 6}, "sunlight_absorbed_by_an_opaque_piece_percent": 42, "daylight_through_a_10_nm_film_percent": 20, "width_of_hyperbolic_range_eV": 0.0, "absorption_of_a_small_sphere_in_water_um2_per_um3": {"400 to 700 nm": 13, "700 to 1350 nm": 4.3}, "mean_interband_ε2_from_800_to_2500_nm": 44}, "ground_state": {"method": "r²SCAN", "program": "dft", "energy_above_hull_meV_per_atom": 113, "magnetic_order": "none"}, "notes_on_the_results": {"notes": ["The free electrons' plasma energy is 3.27 eV (3.5 along a, 3.7 along b and 2.4 along c). The plasmon is given for light polarised along b, where the crystal conducts best. That polarisation's ε₁ first rises through zero at 1.55 eV, but with an ε₂ of 23 that is too damped to count as a plasmon. The lowest zero that is sharp, or has little loss, is the plasmon at 22.82 eV.", "For light polarised along b, the ε₂ of the transitions between bands is already over 1 at 0.3 eV, the lowest energy that is looked at, so no onset is given. A clear window, in which it stays under 1 just above the plasmon, is looked for only where the plasmon lies under 5 eV.", "At 633 nm, by axis, ε is −3.5 + 34i along a, 0.62 + 29i along b and 5.8 + 24i along c. Depending on the polarisation, it reflects 64% along a, 59% along b and 53% along c, a contrast of 10 points by the unrounded values.", "The absorption of a small sphere of it in water has no strong, clear peak between 0.5 and 5 eV, but rises to 41 μm² per μm³ by 5 eV. The sphere's plasmon needs ε₁ near −3.5 and a small ε₂.", "From 5.78 eV to 7.35 eV, ε₁ is negative for one polarisation and positive for another, and that is the widest of several such stretches. But to count as hyperbolic it has to be larger in size than ε₂ in both, and no such range is 0.05 eV wide. Within that stretch it comes nearest at 6.70 eV, where ε is −1.5 + 8.7i along a, 1.3 + 7.7i along b and 0.27 + 9.2i along c."]}, "run_times": {"this_property": ["r²SCAN single point with independent-particle optics (16 atoms, 360 k-points, 180-point k-mesh for the optics, 171 bands, k·p interpolation between the k-points): 2.6 min on 4 vCPUs (Intel Xeon)."]}}